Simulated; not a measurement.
{"formula": "CdGa2Br2Cl6", "space_group": "P-3", "property": "spin–orbit splittings at the band edges", "method": {"name": "r²SCAN with spin–orbit coupling", "program": "dft", "known_error": "In our tests on 11 semiconductors with no atom heavier than tellurium, r²SCAN's split-off energies were typically 5% under the measured ones (in Carrier and Wei, arXiv:cond-mat/0403409), while its gaps are usually too narrow, and its spin splittings have had only one test against measurement (Sakano et al., arXiv:1205.3005)."}, "notes": ["The bands, and so the gap, were made self-consistent with spin–orbit coupling, with no atom moved.", "The crystal has an inversion, which with time reversal keeps every level twofold, so no band's spins are split.", "Coordinates of k are in the reciprocal axes of the conventional cell.", "The remaining notes are on the crystal's structure and ground state.", "The gap of a halide in r²SCAN+rVV10 is typically 25 to 35% too narrow, by our tests."], "caution": "The crystal's structure or ground state is in some doubt; see the notes after the results.", "structure": {"cell": {"a": 6.327, "c": 9.194}, "sites": [["Cd", "1a", 0, 0, 0], ["Ga", "2d", "1/3", "2/3", 0.2546], ["Br", "2d", "1/3", "2/3", 0.4995], ["Cl", "6g", 0.0027, 0.343, 0.1649]], "relaxed_in": "r²SCAN+rVV10", "starting_structure": "a calculated one from the Alexandria database"}, "values": {"r²SCAN_gap_without_the_coupling_eV": 2.5, "r²SCAN_gap_with_the_coupling_eV": 2.49, "valence_top_at": "near k = (0.67, −0.33, 0.42)", "conduction_bottom_at": "Γ", "valence_spin_splitting_meV": 0, "valence_spin_splitting_coefficient_α_eV_Å": 0, "conduction_spin_splitting_meV": 0, "conduction_spin_splitting_coefficient_α_eV_Å": 0}, "ground_state": {"method": "r²SCAN+rVV10", "program": "dft", "energy_above_hull_meV_per_atom": 36, "magnetic_order": "none"}, "notes_on_the_results": {"notes": ["Without the coupling, neither edge is a threefold level that lies clear of the other bands, so no split-off energy is given.", "The remaining notes are on the crystal's structure and ground state.", "The crystal's relaxation moved far from the starting structure."]}, "run_times": {"this_property": ["r²SCAN single point, 2 runs (11 atoms): 7 s (36 k-points) and 15 s (150 k-points) on 4 vCPUs (Intel Xeon).", "r²SCAN single point with band energies, 2 runs (11 atoms, 36 k-points): 10 s (bands at 10 k-points) and 17 s (bands at 39 k-points) on 4 vCPUs (Intel Xeon).", "r²SCAN+SOC single point with band energies (11 atoms, 36 k-points, with a search for the band edges over many further k-points): 22 s on 16 vCPUs (Intel Xeon).", "Together these used 9.1 vCPU-minutes."]}}